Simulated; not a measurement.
{"formula": "Ni2BiTe", "space_group": "Pbcm", "property": "plasma frequency and Fermi velocity", "method": {"name": "r²SCAN", "program": "The DFT code and BoltzTraP2 26.3.1", "known_error": "In our tests on 28 metals, its plasma frequencies missed the measured ones by 13% in the median and were mostly too high, most of all in the magnets Fe and FeSn, at 1.7 and 2.6 times the measured."}, "notes": ["BoltzTraP2 interpolated the bands from 15675 irreducible k-points. The sums over the Fermi surface are at 300 K, without spin–orbit coupling. The plasma frequency is Drude's, unscreened. All electrons are taken to have one mean free path λ, which isn't calculated. Correlations that make electrons heavier are left out."], "values": {"plasma_frequency_eV": 4.4, "rms_fermi_velocity_1e5_m_per_s": 5.08, "resistivity_times_mean_free_path_1e-16_ohm_m2": 13.9, "lowest_plasma_frequency_eV": 4.08, "highest_plasma_frequency_eV": 4.57, "resistivity_times_mean_free_path_along_best_axis_1e-16_ohm_m2": 13.0, "resistivity_times_mean_free_path_along_worst_axis_1e-16_ohm_m2": 16.2}, "structure": {"cell": {"a": 8.109, "b": 7.01, "c": 5.267}, "sites": [["Ni", "4c", 0.1096, 0.25, 0], ["Ni", "4c", 0.6426, 0.25, 0], ["Bi", "4d", 0.3786, 0.0902, 0.25], ["Te", "4d", 0.1269, 0.576, 0.25]], "relaxed_in": "r²SCAN", "starting_structure": "a calculated one from the Alexandria database"}, "ground_state": {"method": "r²SCAN", "program": "dft", "energy_above_hull_meV_per_atom": 35, "magnetic_order": "none"}, "notes_on_the_results": {"notes": ["The plasma frequency is 4.57 eV along b, 4.53 along c and 4.08 along a, with a root mean square of 4.40. On their own k-mesh, these sums have 0.54 states per eV and atom at the Fermi level.", "The resistivity times λ is 13.0 × 10⁻¹⁶ Ω m² along b, 13.1 along c and 16.2 along a, with a harmonic mean of 13.9."]}, "run_times": {"this_property": ["r²SCAN single point with band energies, 42 runs (16 atoms, 160 k-points): from 12 s (bands at 54 k-points) to 2.0 min (bands at 320 k-points) on 16 vCPUs, summing to 40 min.", "BoltzTraP2, band interpolation and Boltzmann transport, 5 runs (16 atoms, 10 bands): from 4 s (54 irreducible k-points) to 37 s (2,106 irreducible k-points) on 4 vCPUs (AMD EPYC), summing to 61 s.", "BoltzTraP2, band interpolation and Boltzmann transport, 2 runs (16 atoms, 10 bands): 2.2 min (5,796 irreducible k-points) and 19 min (15,675 irreducible k-points) on 32 vCPUs.", "Together these used 22 vCPU-hours."]}}